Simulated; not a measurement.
{"formula": "SrTi2O5", "space_group": "C2", "property": "electronic permittivity and Born charges", "method": {"name": "HSE06 perturbation theory, with the ions held, on the structure from r²SCAN", "program": "dft", "known_error": "In our tests of HSE06 on 19 crystals without moments, the electronic permittivity was typically 2% from the measured one, and at worst 35% too low."}, "notes": ["Those differ slightly, which adds to the error of any difference between the runs, and can by itself fail a check.", "The indices and the reflectance, at normal incidence, hold well below the gap and above the vibrations, and the polarisability is by Clausius and Mossotti's relation. A single permittivity is a mean over directions, and the single index and the reflectance follow from the mean electronic permittivity. The principal indices are listed lowest first, and the birefringence is their spread.", "Tensors have x along a and y in the plane of a and b, and a Born tensor is that of the atom at its site's listed position, with a row for each direction of the field. An element's sites are numbered in the structure's order.", "The structure's stability wasn't tested in HSE06.", "The remaining notes are on the crystal's structure and ground state.", "The gap in r²SCAN is typically 20 to 30% too narrow, by our tests."], "caution": "Some of these results are doubtful; see the notes after them.", "structure": {"cell": {"a": 16.694, "b": 3.867, "c": 9.293, "beta": 102.14}, "sites": [["Sr", "2a", 0, 0, 0], ["Sr", "4c", 0.1409, 0.0014, 0.5013], ["Ti", "4c", 0.0384, 0.5237, 0.7088], ["Ti", "4c", 0.162, 0.4955, 0.1957], ["Ti", "4c", 0.2068, 0.4926, 0.8715], ["O", "2b", 0, 0.4898, 0.5], ["O", "4c", 0.0356, 0.9899, 0.7093], ["O", "4c", 0.0512, 0.4913, 0.1911], ["O", "4c", 0.1095, 0.4956, 0.9291], ["O", "4c", 0.154, 0.4966, 0.6804], ["O", "4c", 0.1725, 0.9949, 0.1638], ["O", "4c", 0.202, 0.498, 0.3851], ["O", "4c", 0.2356, 0.9942, 0.8964]], "relaxed_in": "r²SCAN", "starting_structure": "a guess, made by putting other elements into another crystal's structure, and relaxing or resizing it with learned potentials"}, "values": {"electronic_permittivity": 4.42, "refractive_index": 2.1, "principal_refractive_indices": [2.065, 2.099, 2.143], "birefringence": 0.078, "reflectance_below_the_gap": 0.126, "electronic_polarisability_Å3_per_formula_unit": 12.4, "electronic_permittivity_tensor": [[4.4, 0, 0.02], [0, 4.59, 0], [0.02, 0, 4.27]], "born_charges_e": [{"site": "Sr1", "mean": 2.78, "tensor": [[2.85, 0, 0.12], [0, 2.58, 0], [-0.18, 0, 2.92]]}, {"site": "Sr2", "mean": 2.65, "tensor": [[2.52, 0, -0.23], [0.09, 2.58, -0.01], [-0.19, 0, 2.83]]}, {"site": "Ti1", "mean": 5.73, "tensor": [[5.19, 0.03, -0.1], [0, 6.77, 0.05], [0.49, 0.17, 5.24]]}, {"site": "Ti2", "mean": 4.95, "tensor": [[4.99, 0.04, -0.17], [0, 5.41, -0.03], [-0.29, 0, 4.44]]}, {"site": "Ti3", "mean": 4.81, "tensor": [[5.21, -0.05, 0.61], [-0.02, 4.79, -0.03], [0.23, -0.03, 4.42]]}, {"site": "O1", "mean": -2.78, "tensor": [[-1.36, 0, -0.49], [0, -1.63, 0], [-0.55, 0, -5.35]]}, {"site": "O2", "mean": -2.85, "tensor": [[-1.52, 0.01, 0.05], [0.05, -5.55, 0.01], [-0.05, -0.08, -1.48]]}, {"site": "O3", "mean": -2.77, "tensor": [[-5.03, 0.08, 0.72], [0.14, -1.6, -0.07], [0.69, -0.04, -1.68]]}, {"site": "O4", "mean": -2.47, "tensor": [[-3.31, 0.03, -0.1], [0.02, -1.33, 0.04], [0.04, 0.05, -2.76]]}, {"site": "O5", "mean": -2.4, "tensor": [[-2.61, 0.09, -0.67], [0.12, -1.53, 0.01], [-0.82, 0, -3.07]]}, {"site": "O6", "mean": -2.79, "tensor": [[-2.54, 0, 0.34], [-0.02, -4.54, 0], [0.32, 0, -1.29]]}, {"site": "O7", "mean": -2.15, "tensor": [[-1.57, -0.01, -0.3], [0, -1.54, 0.03], [-0.14, 0, -3.33]]}, {"site": "O8", "mean": -2.71, "tensor": [[-2.07, 0.03, 0.03], [0, -3.95, 0], [0.09, 0.02, -2.11]]}]}, "ground_state": {"method": "r²SCAN", "program": "dft", "energy_above_hull_meV_per_atom": 11, "magnetic_order": "none"}, "notes_on_the_results": {"notes": ["The field's k-mesh was a little too coarse. So HSE06's response is corrected by two thirds of the change that r²SCAN shows from that mesh to a converged one, since HSE06's electronic permittivity changed by about that share in our tests. Uncorrected, the mean electronic permittivity is 4.38."]}, "run_times": {"this_property": ["HSE06 single point (24 atoms, 10 k-points): 21 s on 16 vCPUs (AMD EPYC).", "HSE06 DFPT permittivity and Born charges with their ground state (24 atoms, 10 k-points): 9.7 min on 16 vCPUs (AMD EPYC).", "r²SCAN DFPT permittivity and Born charges with their ground state (24 atoms, 10 k-points): 68 s on 16 vCPUs (AMD EPYC).", "r²SCAN DFPT permittivity and Born charges with their ground state (24 atoms, 36 k-points, further k-points of its own for the field's response): 42 s on 16 vCPUs (AMD EPYC).", "Together these used 3.2 vCPU-hours."]}}